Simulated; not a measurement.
{"formula": "IrTaO4", "space_group": "I4_1md", "property": "Bader charges", "method": {"name": "r²SCAN, with Bader's analysis of the density", "program": "our DFT code", "known_error": "In our tests on over 100 crystals, our DFT code's and VASP's mean charges of an element differed by 0.01 e in the median, and by about 0.3 e at most, in perchlorates, where our DFT code's match a calculation with all the electrons."}, "notes": ["Sites are numbered by element in the order of the structure's list, and are given only where an element's atoms differ by 0.05 e or more.", "A Bader charge is not an oxidation state: in a salt it's usually smaller, and in an alloy it also counts how the atoms share the space.", "Our own script averages the atoms' charges, and gives any maximum of the density on a bond between two like atoms of a non-metal or metalloid to those atoms.", "The values leave out spin–orbit coupling.", "The remaining notes are on the crystal's structure and ground state.", "In our tests on compounds of Rh, Ir, Pd, Pt or Au with oxygen or a halogen, the gap in r²SCAN was typically 30 to 50% narrower than HSE06's, which may itself be too wide.", "With spin–orbit coupling a gap in r²SCAN is usually too narrow, so it needn't be nearer the real one than the gap without."], "structure": {"cell": {"a": 6.756, "c": 5.97}, "sites": [["Ir", "4a", 0, 0, 0], ["Ta", "4a", 0, 0, 0.4809], ["O", "8b", 0, 0.1978, 0.7387], ["O", "8b", 0, 0.2054, 0.2591]], "relaxed_in": "r²SCAN", "starting_structure": "a calculated one from the Alexandria database"}, "values": {"mean_charges_e": {"Ir": 1.57, "Ta": 2.97, "O": -1.14}, "charges_of_unlike_sites_e": {"O1": -1.2, "O2": -1.08}, "mean_basin_volumes_Å3": {"Ir": 13.1, "Ta": 9.1, "O": 11.5}}, "ground_state": {"method": "r²SCAN", "program": "our DFT code", "energy_above_hull_meV_per_atom": 95, "magnetic_order": "none"}, "run_times": {"this_property": ["Our DFT code, r²SCAN single point with Bader charges (12 atoms, 256 k-points): 25 s on 4 vCPUs (Intel Xeon)."]}}